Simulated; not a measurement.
{"formula": "YScIr2Ga4", "space_group": "Amm2", "property": "optical response and colour of a metal", "method": {"name": "r²SCAN", "program": "dft", "known_error": "In our tests on 21 metals, its reflectance near 633 nm missed the measured one by 4 percentage points in the median, but by 19 to 28 in copper, TiN and AuAl₂, and in an earlier test by 38 in VN."}, "notes": ["The spectrum is that of independent particles, without local fields or spin–orbit coupling. The free electrons' damping isn't calculated, but taken as 0.1 eV. The transitions between bands are smeared by 0.1 eV, and their lifetimes, which would smooth peaks and dips, are left out.", "A reflectance is a flat surface's at normal incidence, and the colour is that of its mirror reflection in daylight. They and ε are means over polarisations. The film is free-standing and has that mean ε, and the sunlight is AM1.5G. The sphere is far smaller than the wavelength, and a value for a range is a mean over photon energy.", "The lowest plasmon is taken as the first energy at which ε₁ rises through zero with an ε₂ under 2, or under 5 if that zero is sharp. The strongest peak of energy loss can lie far higher. Over 8 eV ε₁ often grazes zero, so the plasmon can be many eV wide, and another zero could have counted. Its energy hasn't been tested against measurement."], "values": {"unscreened_plasma_energy_of_free_electrons_eV": 4.69, "least_unscreened_plasma_energy_over_polarisations_eV": 4.27, "polarisation_of_plasmon_and_onset": "along b", "lowest_plasmon_eV": 16.18, "interband_onset_eV": null, "reflectance_percent": {"450 nm": 47, "550 nm": 52, "633 nm": 58, "650 nm": 58}, "permittivity_at_633_nm": {"ε1": -3.5, "ε2": 18}, "interband_ε2": {"0.5 eV": 39, "0.75 eV": 34, "1 eV": 28, "1.25 eV": 24, "1.5 eV": 17, "2 eV": 16, "3 eV": 13, "5 eV": 9.0}, "plasmonic_quality_−ε1/ε2_at_633_nm": 0.2, "colour_CIELAB": {"L*": 77, "a*": 4, "b*": 6, "C*": 7}, "sunlight_absorbed_by_an_opaque_piece_percent": 42, "daylight_through_a_10_nm_film_percent": 31, "width_of_hyperbolic_range_eV": 0.0, "absorption_of_a_small_sphere_in_water_um2_per_um3": {"400 to 700 nm": 18, "700 to 1350 nm": 5.9}, "mean_interband_ε2_from_800_to_2500_nm": 28}, "structure": {"cell": {"a": 6.648, "b": 4.251, "c": 9.887}, "sites": [["Y", "2a", 0, 0, 0], ["Sc", "2b", 0.5, 0, 0.1645], ["Ir", "2a", 0, 0, 0.2861], ["Ir", "2b", 0.5, 0, 0.8783], ["Ga", "4c", 0.2024, 0, 0.7148], ["Ga", "4c", 0.3069, 0, 0.4451]], "relaxed_in": "r²SCAN", "starting_structure": "a calculated one from the Open Quantum Materials Database"}, "ground_state": {"method": "r²SCAN", "program": "dft", "energy_above_hull_meV_per_atom": 50, "magnetic_order": "none"}, "notes_on_the_results": {"notes": ["The free electrons' plasma energy is 4.69 eV (4.4 along a, 5.4 along b and 4.3 along c). The plasmon is given for light polarised along b, where the crystal conducts best. That polarisation's ε₁ first rises through zero at 2.66 eV, but with an ε₂ of 8.7 that is too damped to count as a plasmon. The lowest zero that is sharp, or has little loss, is the plasmon at 16.18 eV.", "For light polarised along b, the ε₂ of the transitions between bands is already over 1 at 0.3 eV, the lowest energy that is looked at, so no onset is given. A clear window, in which it stays under 1 just above the plasmon, is looked for only where the plasmon lies under 5 eV.", "At 633 nm, by axis, ε is −5.7 + 22i along a, −11 + 14i along b and 5.8 + 17i along c. Depending on the polarisation, it reflects 61% along a, 66% along b and 47% along c, a contrast of 20 points by the unrounded values.", "The absorption of a small sphere of it in water has no strong, clear peak between 0.5 and 5 eV, but rises to 51 μm² per μm³ by 5 eV. The sphere's plasmon needs ε₁ near −3.5 and a small ε₂.", "From 3.10 eV to 5.55 eV, ε₁ is negative for one polarisation and positive for another, and that is the widest of several such stretches. But to count as hyperbolic it has to be larger in size than ε₂ in both, and no such range is 0.05 eV wide. Within that stretch it comes nearest at 3.52 eV, where ε is −1.8 + 11i along a, 2.9 + 6.9i along b and −2.8 + 12i along c."]}, "run_times": {"this_property": ["r²SCAN single point with independent-particle optics (8 atoms, 480 k-points, 240-point k-mesh for the optics, 118 bands, k·p interpolation between the k-points): 2.8 min on 4 vCPUs (AMD EPYC)."]}}